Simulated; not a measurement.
{"formula": "KAlF4", "space_group": "P4/mmm", "property": "band gap", "method": {"name": "HSE06, without phonons or spin–orbit coupling, but for the values that name the coupling", "program": "dft"}, "notes": ["The remaining notes are on the crystal's structure and ground state.", "A real form can lie above another if it is made at high pressure or temperature. DFT can also misrank two forms, as r²SCAN puts rutile above anatase, and hcp Co above bcc."], "structure": {"cell": {"a": 3.619, "c": 6.165}, "sites": [["K", "1a", 0, 0, 0], ["Al", "1d", 0.5, 0.5, 0.5], ["F", "2e", 0, 0.5, 0.5], ["F", "2h", 0.5, 0.5, 0.213]], "relaxed_in": "r²SCAN", "starting_structure": "a calculated one from the Materials Project"}, "values": {"band_gap_eV": 9.28, "gap_type": "indirect", "valence_top_at": "X", "conduction_bottom_at": "Γ", "least_direct_gap_eV": 9.74, "least_direct_gap_at": "Γ", "band_gap_with_spin_orbit_eV": 9.28}, "ground_state": {"method": "r²SCAN", "program": "dft", "energy_above_hull_meV_per_atom": 15, "band_gap_eV": 7.92, "magnetic_order": "none"}, "notes_on_the_results": {"notes": ["Spin–orbit coupling doesn't change the gap in r²SCAN on this structure, and so is taken not to change HSE06's.", "The remaining notes are on the crystal's structure and ground state.", "The crystal lies 15 meV per atom above another structure of this formula, a measured one (COD 1000208) in space group P2_1/m."], "on_the_method": {"known_error": "In our tests on 19 halides to which it gave over 6 eV, HSE06 was 2 eV narrower than the measured gap on average."}}, "run_times": {"this_property": ["HSE06 single point with band energies (6 atoms, 75 k-points, bands at 5 k-points): 7 s on 16 vCPUs (AMD EPYC).", "r²SCAN+SOC single point with band energies (6 atoms, 128 k-points, with a search for the band edges over many further k-points): 5 s on 16 vCPUs (AMD EPYC).", "Together these used 3.2 vCPU-minutes.", "Of these, the runs added for a study of the band edges with spin–orbit coupling (methods run: r²SCAN+SOC) used 80 vCPU-seconds.", "A calculation may also rest on runs that weren't added for it."]}}